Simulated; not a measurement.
{"material": "amorphous Mg₀.₈Al₀.₂O₁.₁ on Ge", "family": "amorphous insulators on silicon, germanium and other cubic channels", "design": {"channel": "Ge", "host": "Mg", "guest": "Al", "share": 0.2, "nitrogen": 0}, "what": "one periodic stack of amorphous Mg₀.₈Al₀.₂O₁.₁ and Ge(001), with two interfaces", "formula": "Al16Mg64Ge88O104", "method": "A stack is periodic, with two abrupt interfaces on Ge(001), and has no native oxide, interlayer, hydrogen or fixed charge. The insulator has just enough extra anions to take the electrons of the faces' cut bonds. The insulator was melted and quenched between the faces by the learned potential PET-MAD, with every mass set to 25 u, under restraints that keep the channel whole, its back bonds free of anions, the anions apart and the film unpolarised. Then r²SCAN relaxed it for up to about eight steps at one k-point, with the channel's inner planes held, and lined up the two sides by the potentials at their atoms. The insulator's edges are medians over 6 cells of the glass alone, which PET-MAD quenched and r²SCAN relaxed. They are from PBE0 with 1/ε∞ of exact exchange, in one snapshot of PET-MAD's zero-point and 300 K vibrations. The channel's edges are HSE06's at r²SCAN's lattice, with the valence edge raised as spin–orbit coupling raises r²SCAN's. The code is our DFT code, but for the channel's lattice and spin–orbit shift and the glass's ε∞, which are VASP's.", "check_against_measurements": {"summary": "This method failed its check, against internal photoemission from one group on 12 channels and photoemission from seven groups on silicon. Between channels, a change in the insulator's conduction edge over the channel's valence edge was 0.68 eV off (root mean square), where 0.5 was allowed and predicting no change gives 0.70. A change of insulator was 0.69 eV off for electrons, against 0.64, and 0.87 for holes, against 0.92. Without silica, both were about twice as far off as predicting no change. Against internal photoemission, the conduction edges of insulators other than silica lay 0.5 eV too low on silicon, on average, and 0.5 eV too high on germanium. Barriers for holes were 0.7 eV too high on average, and Al₂O₃'s and HfO₂'s on silicon 0.9 to 2.3 eV too high. Nine of the alloy channels weren't compared, SiGe among them. The channel's gap, which the barrier for electrons subtracts, is unchecked, as are the density, the permittivity and the bonds.", "properties": {}}, "caveats": ["The potential feels no long-range field, and it sets where the ions near the interface end up, and so the interface's dipole. Melting eight pairs again in r²SCAN moved their mean barriers by up to 0.7 eV, and the standard errors leave that out.", "A stack has a gap if r²SCAN gives it over 0.3 eV at its one k-point. The others are averaged in, and the mean is unsound if they are the majority.", "By our own rule, a cell is partly crystallised if its cations' strongest Bragg peak is over half a perfect crystal's. Glassy ones have 0.15 to 0.4 of it, and some lie between.", "The hybrid's gaps of these glasses can miss those of real films by about 2 eV either way. Silica's is 9.9 eV against a measured 8.9 (Afanas'ev and Stesmans, 2000)."], "this_stack": {"electron_barrier_ev": 2.532, "hole_barrier_ev": 2.919, "r2scan_gap_at_one_k_point_ev": 0.72}, "mean_of_all_stacks": {"electron_barrier_ev": 2.696, "hole_barrier_ev": 2.753, "percent_with_a_gap": 80.0}, "partly_crystallised": false, "strongest_bragg_peak_of_the_cations": 0.261, "mean_atom_of_the_channel_faces": {"bonds_to_insulator_anions": 2.0, "bonds_to_insulator_cations": 0.25, "bonds_along_the_face": 0.0, "share_with_under_four_bonds": 0.0}, "largest_force_left_ev_angstrom": 0.06, "quench_ps": 14.1, "structure_from_learned_potential": {"lattice_angstrom": [[11.361, 0.0, 0.0], [0.0, 11.361, 0.0], [0.0, 0.0, 33.358]], "sites_fractional": [["Ge", 0.98, 0.9795, 0.4261], ["Ge", 0.2473, 0.2569, 0.4214], ["Ge", 0.9504, 0.482, 0.4262], ["Ge", 0.2637, 0.7543, 0.4301], ["Ge", 0.4738, 0.9659, 0.4335], ["Ge", 0.7561, 0.2516, 0.4142], ["Ge", 0.4829, 0.4718, 0.4278], ["Ge", 0.7676, 0.7674, 0.4238], ["Ge", 0.1074, 0.3791, 0.3847], ["Ge", 0.3726, 0.1123, 0.3867], ["Ge", 0.128, 0.8696, 0.3863], ["Ge", 0.3782, 0.6221, 0.3866], ["Ge", 0.616, 0.3724, 0.3796], ["Ge", 0.8772, 0.1124, 0.3792], ["Ge", 0.6215, 0.8792, 0.3857], ["Ge", 0.8684, 0.627, 0.3804], ["Ge", 0.999, 0.2477, 0.3401], ["Ge", 0.2472, 0.9962, 0.3421], ["Ge", 0.0027, 0.749, 0.3414], ["Ge", 0.246, 0.5007, 0.3432], ["Ge", 0.4922, 0.2413, 0.341], ["Ge", 0.7429, 0.9963, 0.3397], ["Ge", 0.5006, 0.7485, 0.3428], ["Ge", 0.7444, 0.4996, 0.3396], ["Ge", 0.125, 0.125, 0.298], ["Ge", 0.375, 0.375, 0.298], ["Ge", 0.125, 0.625, 0.298], ["Ge", 0.375, 0.875, 0.298], ["Ge", 0.625, 0.125, 0.298], ["Ge", 0.875, 0.375, 0.298], ["Ge", 0.625, 0.625, 0.298], ["Ge", 0.875, 0.875, 0.298], ["Ge", 0.0, 0.0, 0.2554], ["Ge", 0.25, 0.25, 0.2554], ["Ge", 0.0, 0.5, 0.2554], ["Ge", 0.25, 0.75, 0.2554], ["Ge", 0.5, 0.0, 0.2554], ["Ge", 0.75, 0.25, 0.2554], ["Ge", 0.5, 0.5, 0.2554], ["Ge", 0.75, 0.75, 0.2554], ["Ge", 0.125, 0.375, 0.2129], ["Ge", 0.375, 0.125, 0.2129], ["Ge", 0.125, 0.875, 0.2129], ["Ge", 0.375, 0.625, 0.2129], ["Ge", 0.625, 0.375, 0.2129], ["Ge", 0.875, 0.125, 0.2129], ["Ge", 0.625, 0.875, 0.2129], ["Ge", 0.875, 0.625, 0.2129], ["Ge", 0.0, 0.25, 0.1703], ["Ge", 0.25, 0.0, 0.1703], ["Ge", 0.0, 0.75, 0.1703], ["Ge", 0.25, 0.5, 0.1703], ["Ge", 0.5, 0.25, 0.1703], ["Ge", 0.75, 0.0, 0.1703], ["Ge", 0.5, 0.75, 0.1703], ["Ge", 0.75, 0.5, 0.1703], ["Ge", 0.125, 0.125, 0.1277], ["Ge", 0.375, 0.375, 0.1277], ["Ge", 0.125, 0.625, 0.1277], ["Ge", 0.375, 0.875, 0.1277], ["Ge", 0.625, 0.125, 0.1277], ["Ge", 0.875, 0.375, 0.1277], ["Ge", 0.625, 0.625, 0.1277], ["Ge", 0.875, 0.875, 0.1277], ["Ge", 0.0065, 0.0006, 0.0833], ["Ge", 0.2562, 0.2484, 0.0854], ["Ge", 0.0045, 0.497, 0.0889], ["Ge", 0.258, 0.7511, 0.0826], ["Ge", 0.5127, 0.9928, 0.0852], ["Ge", 0.7596, 0.2419, 0.0834], ["Ge", 0.4985, 0.5061, 0.0819], ["Ge", 0.7473, 0.7531, 0.0849], ["Ge", 0.1381, 0.3884, 0.0469], ["Ge", 0.3972, 0.1296, 0.047], ["Ge", 0.1506, 0.8952, 0.0406], ["Ge", 0.3834, 0.6393, 0.034], ["Ge", 0.6374, 0.3797, 0.0453], ["Ge", 0.8912, 0.118, 0.0355], ["Ge", 0.6479, 0.886, 0.0368], ["Ge", 0.8888, 0.632, 0.0502], ["Ge", 0.0158, 0.2729, 0.0029], ["Ge", 0.2984, 0.0109, 0.9969], ["Ge", 0.0231, 0.7508, 0.0105], ["Ge", 0.2178, 0.5352, 0.9981], ["Ge", 0.5343, 0.2382, 0.005], ["Ge", 0.8197, 0.9505, 0.9859], ["Ge", 0.5029, 0.7921, 0.9919], ["Ge", 0.7889, 0.4897, 0.008], ["O", 0.3015, 0.8916, 0.7279], ["Mg", 0.2775, 0.1448, 0.5228], ["O", 0.2408, 0.4554, 0.9547], ["O", 0.4643, 0.1694, 0.5989], ["O", 0.4325, 0.7331, 0.8576], ["O", 0.1885, 0.6791, 0.4691], ["Mg", 0.5917, 0.1687, 0.7606], ["O", 0.0739, 0.8529, 0.5206], ["O", 0.5297, 0.9869, 0.8881], ["O", 0.7349, 0.4566, 0.6097], ["Mg", 0.7061, 0.6428, 0.7535], ["O", 0.472, 0.9097, 0.791], ["Mg", 0.5615, 0.1638, 0.6564], ["Al", 0.8598, 0.8072, 0.6488], ["Al", 0.8701, 0.3807, 0.6195], ["Mg", 0.7409, 0.6595, 0.5131], ["O", 0.3667, 0.3036, 0.8941], ["O", 0.031, 0.727, 0.7558], ["Mg", 0.6065, 0.9119, 0.7492], ["Mg", 0.1523, 0.4969, 0.9071], ["Mg", 0.5036, 0.3708, 0.9198], ["O", 0.1781, 0.3547, 0.7185], ["Al", 0.4186, 0.5794, 0.8699], ["Al", 0.6743, 0.4839, 0.5634], ["O", 0.1806, 0.9962, 0.8087], ["Mg", 0.0215, 0.7039, 0.4908], ["Mg", 0.3801, 0.9787, 0.9158], ["O", 0.9016, 0.3842, 0.9906], ["Mg", 0.4657, 0.5358, 0.533], ["Mg", 0.9445, 0.4539, 0.5278], ["Mg", 0.6678, 0.8881, 0.9077], ["Mg", 0.5824, 0.7346, 0.5919], ["O", 0.9611, 0.6985, 0.6261], ["Mg", 0.3159, 0.2762, 0.7495], ["Al", 0.9696, 0.6104, 0.7833], ["Mg", 0.3461, 0.797, 0.775], ["O", 0.7424, 0.0672, 0.7655], ["O", 0.3656, 0.8592, 0.4529], ["O", 0.638, 0.5093, 0.7939], ["O", 0.8266, 0.9318, 0.6864], ["O", 0.8953, 0.4164, 0.6697], ["Mg", 0.8776, 0.4159, 0.9331], ["Al", 0.5156, 0.2603, 0.559], ["Al", 0.0676, 0.9448, 0.6292], ["Mg", 0.5301, 0.869, 0.8432], ["O", 0.0036, 0.9674, 0.7537], ["O", 0.3124, 0.636, 0.7538], ["O", 0.9733, 0.2364, 0.7619], ["Mg", 0.9387, 0.5809, 0.6729], ["Mg", 0.2532, 0.2828, 0.8513], ["Mg", 0.7549, 0.9048, 0.5753], ["O", 0.0693, 0.0815, 0.8818], ["O", 0.7714, 0.4836, 0.5232], ["Mg", 0.8813, 0.305, 0.7131], ["Mg", 0.2854, 0.2759, 0.9469], ["Mg", 0.3416, 0.3686, 0.4917], ["O", 0.2151, 0.7554, 0.8157], ["O", 0.0006, 0.0507, 0.4717], ["Mg", 0.5666, 0.4466, 0.6339], ["O", 0.5123, 0.6225, 0.6306], ["Mg", 0.1399, 0.4798, 0.5879], ["O", 0.3931, 0.8971, 0.9737], ["O", 0.9157, 0.9346, 0.6133], ["O", 0.1087, 0.3589, 0.8735], ["O", 0.4445, 0.3167, 0.9721], ["Al", 0.277, 0.7589, 0.8637], ["O", 0.8525, 0.7741, 0.5359], ["O", 0.5062, 0.473, 0.4793], ["O", 0.7486, 0.811, 0.7667], ["O", 0.1364, 0.1919, 0.5492], ["Al", 0.2051, 0.8722, 0.5487], ["Al", 0.195, 0.0195, 0.8612], ["O", 0.981, 0.424, 0.5845], ["O", 0.0992, 0.6403, 0.9806], ["Mg", 0.8346, 0.201, 0.7937], ["O", 0.1121, 0.5758, 0.6812], ["O", 0.4113, 0.2453, 0.5217], ["O", 0.2071, 0.2342, 0.4724], ["Mg", 0.0628, 0.2364, 0.5982], ["O", 0.6985, 0.8509, 0.8478], ["Mg", 0.6528, 0.6304, 0.9237], ["O", 0.143, 0.8473, 0.5963], ["O", 0.3064, 0.9927, 0.5502], ["Mg", 0.9092, 0.6639, 0.9356], ["O", 0.7922, 0.9932, 0.934], ["Al", 0.5148, 0.4109, 0.8023], ["O", 0.6745, 0.0526, 0.6272], ["Al", 0.3585, 0.6061, 0.6406], ["O", 0.4597, 0.3893, 0.7524], ["O", 0.5867, 0.3212, 0.6702], ["Mg", 0.9138, 0.0152, 0.8769], ["Mg", 0.1437, 0.9548, 0.7162], ["O", 0.5672, 0.0636, 0.7074], ["Mg", 0.8786, 0.0543, 0.7262], ["O", 0.132, 0.0875, 0.6302], ["O", 0.4194, 0.1453, 0.7614], ["O", 0.893, 0.8531, 0.4482], ["O", 0.3553, 0.3712, 0.4324], ["Mg", 0.4373, 0.8885, 0.5224], ["Al", 0.2276, 0.6355, 0.5214], ["O", 0.3981, 0.4899, 0.8268], ["O", 0.8556, 0.5334, 0.7579], ["Mg", 0.2449, 0.5779, 0.8052], ["O", 0.2932, 0.0923, 0.9522], ["Mg", 0.5243, 0.0066, 0.6013], ["Mg", 0.0308, 0.2327, 0.904], ["O", 0.0795, 0.8594, 0.6735], ["O", 0.8963, 0.635, 0.8294], ["O", 0.6944, 0.199, 0.4584], ["Al", 0.77, 0.4332, 0.787], ["O", 0.8236, 0.701, 0.6903], ["O", 0.3115, 0.7615, 0.5348], ["Mg", 0.8199, 0.1835, 0.5547], ["O", 0.2069, 0.1148, 0.7191], ["Mg", 0.7416, 0.261, 0.8632], ["Mg", 0.6567, 0.0898, 0.5016], ["Mg", 0.0684, 0.8596, 0.7993], ["Mg", 0.917, 0.9281, 0.5086], ["O", 0.8591, 0.2602, 0.9121], ["O", 0.7373, 0.3167, 0.7511], ["O", 0.9294, 0.8761, 0.84], ["Mg", 0.4004, 0.8467, 0.6809], ["O", 0.6583, 0.2333, 0.5385], ["O", 0.7921, 0.0242, 0.5331], ["O", 0.7718, 0.5439, 0.9574], ["O", 0.0955, 0.2518, 0.9588], ["O", 0.2474, 0.5949, 0.6052], ["Mg", 0.8462, 0.0848, 0.6413], ["O", 0.5708, 0.2722, 0.8202], ["Mg", 0.0463, 0.1973, 0.4998], ["O", 0.6167, 0.2513, 0.9028], ["O", 0.84, 0.3647, 0.8275], ["Mg", 0.7855, 0.955, 0.8088], ["O", 0.6902, 0.699, 0.4608], ["O", 0.7131, 0.7965, 0.6255], ["Al", 0.1958, 0.4424, 0.6758], ["Mg", 0.3539, 0.0448, 0.8009], ["Mg", 0.2993, 0.078, 0.6091], ["O", 0.8106, 0.1075, 0.8429], ["O", 0.9792, 0.5309, 0.9074], ["O", 0.5326, 0.4139, 0.5722], ["O", 0.4046, 0.9921, 0.6473], ["Mg", 0.9762, 0.4664, 0.8504], ["O", 0.2606, 0.6086, 0.8797], ["O", 0.5224, 0.9963, 0.4825], ["Mg", 0.1427, 0.7128, 0.6382], ["Mg", 0.4245, 0.5404, 0.7244], ["Mg", 0.1083, 0.1219, 0.7734], ["Mg", 0.6451, 0.6879, 0.6731], ["O", 0.9209, 0.8133, 0.9735], ["Mg", 0.4889, 0.1775, 0.8704], ["Mg", 0.8924, 0.8178, 0.7308], ["O", 0.9681, 0.5444, 0.4737], ["O", 0.9073, 0.2826, 0.5151], ["O", 0.6445, 0.1456, 0.9866], ["Mg", 0.7524, 0.3319, 0.4939], ["O", 0.3004, 0.5029, 0.5244], ["O", 0.5278, 0.5333, 0.9029], ["O", 0.1532, 0.3442, 0.6364], ["O", 0.5852, 0.7723, 0.9476], ["Mg", 0.6121, 0.3982, 0.7196], ["O", 0.5638, 0.8843, 0.5638], ["O", 0.8818, 0.2251, 0.6067], ["O", 0.0825, 0.615, 0.541], ["O", 0.5633, 0.8211, 0.6988], ["O", 0.08, 0.5092, 0.7994], ["Mg", 0.6568, 0.9434, 0.6724], ["Al", 0.8278, 0.7584, 0.8517], ["Mg", 0.7247, 0.165, 0.9363], ["O", 0.2993, 0.7219, 0.6682], ["O", 0.6078, 0.6224, 0.5498], ["Mg", 0.1865, 0.6935, 0.7176], ["Mg", 0.3809, 0.0529, 0.7141], ["O", 0.9355, 0.1615, 0.6854], ["O", 0.3498, 0.4836, 0.6732], ["O", 0.2087, 0.2597, 0.7955], ["O", 0.8394, 0.3719, 0.4377], ["Mg", 0.0926, 0.36, 0.7703], ["O", 0.7874, 0.725, 0.9018], ["Mg", 0.1121, 0.2067, 0.6811], ["O", 0.3281, 0.1027, 0.8572], ["O", 0.2505, 0.8928, 0.8871], ["O", 0.5982, 0.5684, 0.7122], ["Mg", 0.9931, 0.7493, 0.5708]]}, "structure_after_r2scan": {"lattice_angstrom": [[11.361, 0.0, 0.0], [0.0, 11.361, 0.0], [0.0, 0.0, 33.358]], "sites_fractional": [["Ge", 0.9739, 0.9809, 0.4252], ["Ge", 0.2456, 0.2579, 0.4204], ["Ge", 0.9489, 0.4785, 0.4257], ["Ge", 0.2573, 0.7546, 0.4293], ["Ge", 0.4693, 0.9647, 0.4323], ["Ge", 0.7534, 0.2506, 0.4134], ["Ge", 0.4821, 0.4702, 0.4262], ["Ge", 0.7602, 0.7676, 0.4217], ["Ge", 0.1062, 0.3778, 0.3842], ["Ge", 0.3691, 0.1127, 0.3867], ["Ge", 0.1234, 0.8706, 0.3863], ["Ge", 0.3756, 0.6223, 0.3868], ["Ge", 0.615, 0.3712, 0.3788], ["Ge", 0.8756, 0.1142, 0.3784], ["Ge", 0.6172, 0.8794, 0.3843], ["Ge", 0.8673, 0.6263, 0.3807], ["Ge", 0.9987, 0.2477, 0.3391], ["Ge", 0.2456, 0.9953, 0.3415], ["Ge", 0.0006, 0.7481, 0.3408], ["Ge", 0.2458, 0.4998, 0.3426], ["Ge", 0.4907, 0.2402, 0.3404], ["Ge", 0.7419, 0.9965, 0.3389], ["Ge", 0.498, 0.747, 0.3417], ["Ge", 0.7446, 0.4989, 0.3391], ["Ge", 0.125, 0.125, 0.298], ["Ge", 0.375, 0.375, 0.298], ["Ge", 0.125, 0.625, 0.298], ["Ge", 0.375, 0.875, 0.298], ["Ge", 0.625, 0.125, 0.298], ["Ge", 0.875, 0.375, 0.298], ["Ge", 0.625, 0.625, 0.298], ["Ge", 0.875, 0.875, 0.298], ["Ge", 0.0, 0.0, 0.2554], ["Ge", 0.25, 0.25, 0.2554], ["Ge", 0.0, 0.5, 0.2554], ["Ge", 0.25, 0.75, 0.2554], ["Ge", 0.5, 0.0, 0.2554], ["Ge", 0.75, 0.25, 0.2554], ["Ge", 0.5, 0.5, 0.2554], ["Ge", 0.75, 0.75, 0.2554], ["Ge", 0.125, 0.375, 0.2129], ["Ge", 0.375, 0.125, 0.2129], ["Ge", 0.125, 0.875, 0.2129], ["Ge", 0.375, 0.625, 0.2129], ["Ge", 0.625, 0.375, 0.2129], ["Ge", 0.875, 0.125, 0.2129], ["Ge", 0.625, 0.875, 0.2129], ["Ge", 0.875, 0.625, 0.2129], ["Ge", 0.0, 0.25, 0.1703], ["Ge", 0.25, 0.0, 0.1703], ["Ge", 0.0, 0.75, 0.1703], ["Ge", 0.25, 0.5, 0.1703], ["Ge", 0.5, 0.25, 0.1703], ["Ge", 0.75, 0.0, 0.1703], ["Ge", 0.5, 0.75, 0.1703], ["Ge", 0.75, 0.5, 0.1703], ["Ge", 0.125, 0.125, 0.1277], ["Ge", 0.375, 0.375, 0.1277], ["Ge", 0.125, 0.625, 0.1277], ["Ge", 0.375, 0.875, 0.1277], ["Ge", 0.625, 0.125, 0.1277], ["Ge", 0.875, 0.375, 0.1277], ["Ge", 0.625, 0.625, 0.1277], ["Ge", 0.875, 0.875, 0.1277], ["Ge", 0.0042, 0.0011, 0.0838], ["Ge", 0.2538, 0.2492, 0.086], ["Ge", 0.0027, 0.4968, 0.0891], ["Ge", 0.2562, 0.7509, 0.083], ["Ge", 0.5113, 0.9939, 0.0855], ["Ge", 0.7569, 0.2416, 0.0832], ["Ge", 0.4968, 0.5055, 0.0828], ["Ge", 0.7459, 0.7521, 0.0856], ["Ge", 0.1312, 0.3839, 0.0466], ["Ge", 0.391, 0.128, 0.0475], ["Ge", 0.1436, 0.8916, 0.0412], ["Ge", 0.3761, 0.6335, 0.0343], ["Ge", 0.6295, 0.3765, 0.0453], ["Ge", 0.8853, 0.1142, 0.0353], ["Ge", 0.6396, 0.8789, 0.0372], ["Ge", 0.8815, 0.6267, 0.05], ["Ge", 0.0055, 0.2706, 0.003], ["Ge", 0.2915, 0.0067, 0.9984], ["Ge", 0.0149, 0.7474, 0.0118], ["Ge", 0.2084, 0.531, 0.9983], ["Ge", 0.5245, 0.2365, 0.0049], ["Ge", 0.8078, 0.9442, 0.9878], ["Ge", 0.4925, 0.7869, 0.9932], ["Ge", 0.7798, 0.4852, 0.0083], ["O", 0.2859, 0.8929, 0.7275], ["Mg", 0.2721, 0.147, 0.5221], ["O", 0.2285, 0.4516, 0.9549], ["O", 0.4535, 0.1769, 0.5986], ["O", 0.4176, 0.7292, 0.8578], ["O", 0.1814, 0.6828, 0.4684], ["Mg", 0.5783, 0.1674, 0.7562], ["O", 0.0691, 0.8568, 0.5197], ["O", 0.5178, 0.9804, 0.89], ["O", 0.727, 0.4606, 0.6083], ["Mg", 0.6871, 0.6392, 0.7564], ["O", 0.4575, 0.9075, 0.7909], ["Mg", 0.5545, 0.1725, 0.6533], ["Al", 0.8471, 0.8084, 0.6472], ["Al", 0.8579, 0.3805, 0.6191], ["Mg", 0.736, 0.6545, 0.5091], ["O", 0.3507, 0.2974, 0.8946], ["O", 0.0136, 0.7228, 0.7558], ["Mg", 0.5911, 0.9091, 0.7487], ["Mg", 0.1384, 0.493, 0.9071], ["Mg", 0.4887, 0.3655, 0.9191], ["O", 0.1617, 0.3574, 0.7187], ["Al", 0.4024, 0.5757, 0.8699], ["Al", 0.6692, 0.4875, 0.5618], ["O", 0.1663, 0.9926, 0.8077], ["Mg", 0.0115, 0.6997, 0.4918], ["Mg", 0.3665, 0.9746, 0.916], ["O", 0.8902, 0.3795, 0.9907], ["Mg", 0.4653, 0.5401, 0.5295], ["Mg", 0.9377, 0.451, 0.5271], ["Mg", 0.6551, 0.8807, 0.9082], ["Mg", 0.5735, 0.736, 0.591], ["O", 0.949, 0.7011, 0.6235], ["Mg", 0.3002, 0.2757, 0.7487], ["Al", 0.9521, 0.6063, 0.7833], ["Mg", 0.3285, 0.7976, 0.7745], ["O", 0.7242, 0.0627, 0.7649], ["O", 0.3608, 0.8592, 0.4509], ["O", 0.6205, 0.5062, 0.7958], ["O", 0.8126, 0.9338, 0.6853], ["O", 0.8839, 0.4171, 0.6691], ["Mg", 0.864, 0.4097, 0.9329], ["Al", 0.5089, 0.2625, 0.5578], ["Al", 0.0526, 0.9467, 0.628], ["Mg", 0.5142, 0.8665, 0.8435], ["O", 0.9885, 0.965, 0.7528], ["O", 0.2957, 0.6364, 0.7534], ["O", 0.9562, 0.2348, 0.7625], ["Mg", 0.9258, 0.5827, 0.6703], ["Mg", 0.2392, 0.2806, 0.8506], ["Mg", 0.7259, 0.9329, 0.5819], ["O", 0.0593, 0.0775, 0.8814], ["O", 0.7647, 0.4813, 0.5214], ["Mg", 0.8645, 0.3086, 0.7135], ["Mg", 0.2727, 0.271, 0.9471], ["Mg", 0.3386, 0.3696, 0.4905], ["O", 0.1993, 0.7524, 0.8161], ["O", 0.991, 0.0503, 0.4712], ["Mg", 0.5583, 0.4508, 0.6312], ["O", 0.5016, 0.6232, 0.6298], ["Mg", 0.1245, 0.487, 0.5894], ["O", 0.3844, 0.8928, 0.9755], ["O", 0.9006, 0.938, 0.6124], ["O", 0.094, 0.3555, 0.8736], ["O", 0.4325, 0.3131, 0.9724], ["Al", 0.2622, 0.7553, 0.8638], ["O", 0.8663, 0.7522, 0.5247], ["O", 0.5125, 0.4697, 0.4772], ["O", 0.7321, 0.8077, 0.7661], ["O", 0.1317, 0.1938, 0.5491], ["Al", 0.1972, 0.876, 0.5484], ["Al", 0.1841, 0.0153, 0.8599], ["O", 0.9701, 0.4212, 0.5841], ["O", 0.0929, 0.6385, 0.9822], ["Mg", 0.8162, 0.1973, 0.7934], ["O", 0.0985, 0.5771, 0.6791], ["O", 0.4064, 0.2455, 0.5201], ["O", 0.2024, 0.2335, 0.4711], ["Mg", 0.0501, 0.2426, 0.5967], ["O", 0.6831, 0.8451, 0.8479], ["Mg", 0.6379, 0.6242, 0.9235], ["O", 0.1318, 0.8518, 0.5954], ["O", 0.2996, 0.9966, 0.5505], ["Mg", 0.8931, 0.66, 0.9361], ["O", 0.7763, 0.9859, 0.9372], ["Al", 0.4971, 0.4074, 0.8024], ["O", 0.6603, 0.0513, 0.6237], ["Al", 0.3474, 0.6068, 0.64], ["O", 0.4441, 0.3894, 0.7521], ["O", 0.5803, 0.3286, 0.6683], ["Mg", 0.9053, 0.0128, 0.8736], ["Mg", 0.1287, 0.9554, 0.7147], ["O", 0.5556, 0.0718, 0.7031], ["Mg", 0.8632, 0.0537, 0.7259], ["O", 0.1107, 0.0917, 0.6295], ["O", 0.4057, 0.1443, 0.7584], ["O", 0.8789, 0.861, 0.4446], ["O", 0.3534, 0.3719, 0.4314], ["Mg", 0.428, 0.8903, 0.5218], ["Al", 0.223, 0.6381, 0.5207], ["O", 0.3793, 0.4856, 0.8271], ["O", 0.8368, 0.5288, 0.7589], ["Mg", 0.2278, 0.5762, 0.804], ["O", 0.2822, 0.0873, 0.9539], ["Mg", 0.4952, 0.0088, 0.6012], ["Mg", 0.0179, 0.2281, 0.9036], ["O", 0.0655, 0.8605, 0.672], ["O", 0.8801, 0.6305, 0.8299], ["O", 0.6906, 0.1971, 0.4573], ["Al", 0.7514, 0.4291, 0.788], ["O", 0.812, 0.7023, 0.6881], ["O", 0.3036, 0.7663, 0.5341], ["Mg", 0.8125, 0.1813, 0.5536], ["O", 0.1895, 0.1163, 0.718], ["Mg", 0.7256, 0.2557, 0.8635], ["Mg", 0.6498, 0.0883, 0.5007], ["Mg", 0.0529, 0.856, 0.7981], ["Mg", 0.9067, 0.9221, 0.5077], ["O", 0.8459, 0.2526, 0.9129], ["O", 0.7177, 0.3143, 0.7514], ["O", 0.9142, 0.8712, 0.8394], ["Mg", 0.3838, 0.8492, 0.6801], ["O", 0.651, 0.2304, 0.5376], ["O", 0.782, 0.0188, 0.5332], ["O", 0.7573, 0.5377, 0.9579], ["O", 0.083, 0.2487, 0.9587], ["O", 0.2393, 0.5981, 0.6036], ["Mg", 0.8356, 0.0876, 0.6417], ["O", 0.5522, 0.2702, 0.8212], ["Mg", 0.0407, 0.1958, 0.4992], ["O", 0.6024, 0.2449, 0.9038], ["O", 0.8223, 0.3606, 0.8282], ["Mg", 0.7667, 0.9491, 0.8081], ["O", 0.6797, 0.6993, 0.4581], ["O", 0.6998, 0.8011, 0.6248], ["Al", 0.1822, 0.4433, 0.6757], ["Mg", 0.3398, 0.0446, 0.7981], ["Mg", 0.2764, 0.0895, 0.6086], ["O", 0.7948, 0.1028, 0.8426], ["O", 0.965, 0.5272, 0.9085], ["O", 0.5279, 0.4167, 0.5693], ["O", 0.3782, 0.9974, 0.647], ["Mg", 0.9606, 0.4636, 0.8503], ["O", 0.2462, 0.6066, 0.8813], ["O", 0.5172, 0.9938, 0.4814], ["Mg", 0.1329, 0.7173, 0.637], ["Mg", 0.4084, 0.542, 0.7244], ["Mg", 0.0926, 0.119, 0.7725], ["Mg", 0.6315, 0.6909, 0.6741], ["O", 0.9078, 0.8108, 0.976], ["Mg", 0.475, 0.1742, 0.8695], ["Mg", 0.8761, 0.8154, 0.7298], ["O", 0.9711, 0.5355, 0.4733], ["O", 0.9006, 0.2794, 0.5145], ["O", 0.6356, 0.143, 0.988], ["Mg", 0.7456, 0.3303, 0.4928], ["O", 0.3029, 0.5102, 0.5194], ["O", 0.5116, 0.5286, 0.903], ["O", 0.1415, 0.3456, 0.6361], ["O", 0.5728, 0.7642, 0.9492], ["Mg", 0.5961, 0.4014, 0.7186], ["O", 0.5482, 0.8888, 0.5648], ["O", 0.8683, 0.2257, 0.6062], ["O", 0.0801, 0.6119, 0.541], ["O", 0.5472, 0.8267, 0.6973], ["O", 0.0634, 0.5063, 0.7995], ["Mg", 0.6434, 0.9468, 0.6711], ["Al", 0.8128, 0.7543, 0.8519], ["Mg", 0.7113, 0.1573, 0.9366], ["O", 0.2869, 0.7218, 0.6679], ["O", 0.6054, 0.6269, 0.5481], ["Mg", 0.1712, 0.6929, 0.7166], ["Mg", 0.3642, 0.0574, 0.71], ["O", 0.9176, 0.1652, 0.686], ["O", 0.3352, 0.4853, 0.673], ["O", 0.1946, 0.2554, 0.7951], ["O", 0.8353, 0.3714, 0.4367], ["Mg", 0.0771, 0.3568, 0.7706], ["O", 0.7725, 0.722, 0.9025], ["Mg", 0.0938, 0.2092, 0.6805], ["O", 0.3169, 0.0977, 0.8559], ["O", 0.2366, 0.8896, 0.8874], ["O", 0.582, 0.5728, 0.7138], ["Mg", 0.9852, 0.7487, 0.5686]]}, "definitions": "The barrier for holes is the channel's valence edge less the insulator's, and that for electrons is the insulator's conduction edge less the channel's. By our own rule, the glass's valence edge passes over one filled level for every 20 anions, which in oxides usually puts it 0.2 to 0.7 eV under the highest, and with nitrogen can put it further. Its conduction edge passes over up to as many empty levels that are spread over fewer than ten atoms.", "run_times": ["r²SCAN and HSE06 on the channel's crystal in our DFT code (8 atoms): 44 s on 16 vCPUs (Intel Xeon).", "melt, quench and vibrations of the glass with PET-MAD, 6 runs (126 atoms): 2,616 to 4,400 s each on 4 vCPUs (AMD EPYC).", "r²SCAN relaxation of the glass in our DFT code, 6 runs (126 atoms): 61 to 354 s each on 16 vCPUs (AMD EPYC, Intel Xeon).", "levels of the glass in our DFT code, once with HSE06 and twice with dielectric-dependent PBE0, 6 runs (126 atoms): 252 to 393 s each on 16 vCPUs (AMD EPYC, Intel Xeon).", "melt and quench of the insulator on the channel with PET-MAD, 10 runs (272 atoms): 838 to 3,652 s each on 16 vCPUs (AMD EPYC, Intel Xeon).", "r²SCAN relaxation of the stack in our DFT code, 10 runs (272 atoms): 237 to 518 s each on 16 vCPUs (AMD EPYC, Intel Xeon)."]}